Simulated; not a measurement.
{"formula": "Ba2Ge5Si3O18", "space_group": "P-6", "property": "surface energy and band edges", "of": {"face": "(1 0 -1 1)", "terminations": ["O, with O at 0.21 Å and O at 0.31 Å beneath it as cut", "BaO3, with O at 0.21 Å beneath it as cut"]}, "method": {"name": "r²SCAN on a slab", "program": "dft"}, "notes": ["The slab's two sides differ, so its energy and stress are their means, and any pair of numbers is in the order of the terminations.", "The slab is bare and stoichiometric. A learned potential (PET-OMat) chose its cut.", "The remaining notes are on the crystal's structure and ground state.", "The gap in r²SCAN is typically 20 to 30% too narrow, by our tests."], "caution": "Some of these results are doubtful; see the notes after them.", "values": {"mean_surface_energy_J_per_m2": null, "ionisation_energy_eV": null, "electron_affinity_eV": null}, "structure": {"cell": {"a": 6.692, "c": 9.763}, "sites": [["Ba", "2g", 0, 0, 0.2532], ["Ge", "2h", "1/3", "2/3", 0.2579], ["Ge", "3j", 0.4496, 0.0247, 0], ["Si", "3k", 0.457, 0.4153, 0.5], ["O", "3j", 0.3845, 0.2518, 0], ["O", "3k", 0.4105, 0.1481, 0.5], ["O", "6l", 0.0987, 0.6666, 0.3628], ["O", "6l", 0.1152, 0.4237, 0.1487]], "relaxed_in": "r²SCAN", "starting_structure": "a calculated one from the Materials Project", "slab": {"atoms": 140, "thickness_A": 24.9, "surface_cell": {"a": 6.69, "b": 11.84, "gamma": 73.6}}}, "ground_state": {"method": "r²SCAN", "program": "dft", "energy_above_hull_meV_per_atom": 12, "magnetic_order": "none"}, "notes_on_the_results": {"notes": ["As cut, the slab has an electric field inside, from a polar cut or from charge that passes between its sides, and it wasn't relaxed. Another termination of this face needn't have one. Such a field tilts a slab's levels, and makes its energy depend on its thickness. So its figures are unreliable, and none is given as a value.", "The cut breaks 9.2 Ba–O (2.74 to 3.35 Å), 5.3 Ge–O (1.78 to 1.87 Å) and 1.3 Si–O (1.61 Å) bonds per nm², besides 2.6 Ba–O (3.41 Å) contacts, for the two new faces together."], "on_the_method": {"known_error": "None applies, since it gives no value."}}, "run_times": {"this_property": ["The learned potential PET-OMat, first guess at the structure, which DFT may not use (28 atoms): 12 s on 4 vCPUs (AMD EPYC).", "The learned potential PET-OMat, screening and relaxations of candidate slabs, 6 runs: from 2.2 min to 14 min (both of those: at most 128 atoms, 1 face) on 16 vCPUs, summing to 45 min.", "r²SCAN single point, 21 runs: from 32 s (56 atoms, 30 k-points) to 41 min (168 atoms, 45 k-points, cell with vacuum) on 16 vCPUs (Intel Xeon), summing to 3.3 h.", "r²SCAN single point, 3 runs (28 atoms): from 47 s (45 k-points) to 55 s (30 k-points) on 4 vCPUs (Intel Xeon), summing to 2.5 min.", "r²SCAN single point, 3 runs: from 39 s (28 atoms, 42 k-points) to 4.3 min (28 atoms, 105 k-points) on 4 vCPUs, summing to 5.6 min.", "r²SCAN single point, 3 runs: from 89 s (84 atoms, 15 k-points, cell with vacuum) to 2.3 min (28 atoms, 648 k-points) on 16 vCPUs (AMD EPYC), summing to 5.4 min.", "r²SCAN relaxation in a fixed cell (84 atoms, 6 k-points, cell with vacuum, 9 steps): 67 s on 16 vCPUs (AMD EPYC).", "r²SCAN single point with band energies, 2 runs (28 atoms, bands at 1 k-point): 18 s (18 k-points) and 20 s (3×3×3 k-mesh) on 4 vCPUs (Intel Xeon).", "HSE06 single point with band energies (28 atoms, 18 k-points, bands at 1 k-point): 44 s on 16 vCPUs (AMD EPYC).", "Together these used 67 vCPU-hours.", "These runs were for 8 cuts of its faces together."]}}